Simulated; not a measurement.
{"formula": "BaLu2Se4", "space_group": "Pnma", "property": "band gap", "method": {"name": "HSE06, without phonons or spin–orbit coupling, but for the values that name the coupling", "program": "dft", "known_error": "In our tests on 150 semiconductors to which it gave 1 to 4 eV, HSE06 missed the measured gap by 0.3 eV on average, and was up to about 1 eV too narrow in ionic ones."}, "notes": ["The change that spin–orbit coupling makes to the gap is from HSE06 made self-consistent with it.", "In our tests on 16 gaps under 4 eV, HSE06 with the coupling was 0.2 eV narrower than measured on average, and it can be 1 eV narrower in an ionic crystal."], "values": {"band_gap_eV": 2.08, "gap_type": "direct", "valence_top_at": "Γ", "conduction_bottom_at": "Γ", "least_direct_gap_eV": 2.08, "band_gap_with_spin_orbit_eV": 1.96, "least_direct_gap_with_spin_orbit_eV": 1.96}, "structure": {"cell": {"a": 12.615, "b": 4.099, "c": 14.857}, "sites": [["Ba", "4c", 0.2396, 0.25, 0.1661], ["Lu", "4c", 0.0618, 0.25, 0.3914], ["Lu", "4c", 0.0797, 0.25, 0.901], ["Se", "4c", 0.0859, 0.25, 0.5759], ["Se", "4c", 0.2947, 0.25, 0.8426], ["Se", "4c", 0.3761, 0.25, 0.5252], ["Se", "4c", 0.4745, 0.25, 0.2834]], "relaxed_in": "r²SCAN+rVV10", "starting_structure": "a measured one from the Crystallography Open Database"}, "ground_state": {"method": "r²SCAN+rVV10", "program": "dft", "energy_above_hull_meV_per_atom": 0, "band_gap_eV": 1.62, "magnetic_order": "none"}, "run_times": {"this_property": ["HSE06 single point with band energies (28 atoms, 12 k-points, bands at 2 k-points): 88 s on 32 vCPUs (Intel Xeon).", "r²SCAN+SOC single point with band energies (28 atoms, 8 k-points, with a search for the band edges over many further k-points): 5 s on one H100 GPU.", "HSE06 single point with band energies (28 atoms, 6 k-points, bands at 3 k-points): 54 s on 32 vCPUs (Intel Xeon).", "HSE06+SOC single point (28 atoms, 6 k-points): 4.0 min on 32 vCPUs (Intel Xeon).", "r²SCAN single point (28 atoms, 12 k-points): 34 s on 4 vCPUs (Intel Xeon).", "r²SCAN single point (28 atoms, 60 k-points): 16 s on 16 vCPUs (AMD EPYC).", "r²SCAN single point with band energies (28 atoms, 12 k-points, bands at 45 k-points): 22 s on 16 vCPUs (AMD EPYC).", "r²SCAN single point with band energies (28 atoms, 12 k-points, bands at 4 k-points): 36 s on 4 vCPUs (Intel Xeon).", "Together these used 3.7 vCPU-hours and 5 s of an H100."]}}